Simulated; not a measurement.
{"formula": "V2CAs", "space_group": "P6_3/mmc", "property": "relaxed structure and ground state", "method": {"name": "r²SCAN+D4", "program": "dft", "in_general": "The crystal is relaxed with density functional theory in a plane-wave PAW code, using r²SCAN+D4, with spin. That is r²SCAN, a meta-GGA functional, with the D4 correction for dispersion forces. DFT starts from a learned potential's guess (PET-MAD or PET-OMat) where that lies near the starting structure, and from the starting structure too where the guess goes far. A few collinear magnetic orders are tried wherever a moment survives, and the relaxation keeps the starting symmetry unless such an order lowers it. All this is at 0 K, for perfectly ordered crystals, without zero-point energy, spin–orbit coupling or a Hubbard U. D4 adds an attraction between pairs of atoms, whose strength goes by their elements, their numbers of neighbours and their estimated charges, and a term for triples. For many elements the pairs' strength can change abruptly with the number of neighbours, which put steps of up to 40 meV per atom in the energies of their measured crystals as we scaled the cells. Such steps turned up with Be, Na, Mg, K, Ca, Cr, Mn, Fe, Co, Ni, Rb, Sr, Tc, Ru, Pd, In, Sn, Cs, Ba, Eu, Re, Os, Tl and Pb, though seldom with some of them. Smaller ones, of up to about 7 meV per atom, also turned up with some of the other elements, most often Mo and W."}, "values": {"volume_Å3_per_atom": 11.68, "density_g_per_cm3": 6.71, "formation_energy_eV_per_atom": -0.654, "band_gap_eV": 0.0, "magnetic_order": "none"}, "structure": {"cell": {"a": 3.101, "c": 11.217}, "sites": [["V", "4f", "1/3", "2/3", 0.5917], ["C", "2a", 0, 0, 0], ["As", "2c", "1/3", "2/3", 0.25]], "relaxed_in": "r²SCAN+D4", "starting_structure": "a calculated one from the Materials Project", "before_relaxation": {"space_group": "P6_3/mmc", "cell": {"a": 3.114, "c": 11.252}, "sites": [["V", "4f", "1/3", "2/3", 0.5919], ["C", "2a", 0, 0, 0], ["As", "2c", "1/3", "2/3", 0.25]]}}, "notes_on_the_results": {"notes": ["Relaxed V₂CAs: space group P6_3/mmc, 8 atoms in the primitive cell, 11.68 Å³ per atom, 6.71 g/cm³", "Neighbours: V has 3 C at 2.06 Å, 3 As at 2.52 Å and 9 V (3 at 2.73 and 6 at 3.10 Å) [VC₃As₃ octahedron, angles 76 to 97°]. C has 6 V at 2.06 Å. As has 6 V at 2.52 Å.", "Formation energy: −0.654 eV per atom, from bcc V (space group Im-3m), graphite (space group P6_3/mmc) and grey As (space group R-3m).", "Magnetism: no moments. No lower state came from starting with parallel or opposed spins.", "Band gap (r²SCAN+D4): none, so it is a metal. The density of states at the Fermi level, averaged over about 0.1 eV, is 0.58 per eV per atom."]}, "run_times": {"this_calculation": ["r²SCAN+D4 single point, 10 runs (8 atoms): from 5 s (576 k-points, light settings) to 19 s (484 k-points, spin-polarised, light settings) on 4 vCPUs (AMD EPYC), summing to 83 s.", "r²SCAN+D4 single point, 2 runs (16 atoms, 288 k-points, spin-polarised, light settings): 8 to 11 s each on 16 vCPUs (AMD EPYC).", "r²SCAN+D4 relaxation (8 atoms, 576 k-points, 6 steps): 20 s on 4 vCPUs (AMD EPYC).", "r²SCAN+D4 single point with band energies (8 atoms, 676 k-points, bands at 204 k-points): 28 s on 4 vCPUs (AMD EPYC).", "Together these used 14 vCPU-minutes."]}}